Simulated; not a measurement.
{"formula": "KTaH2Cl8", "space_group": "P-1", "property": "Bader charges", "method": {"name": "r²SCAN+rVV10, with Bader's analysis of the density", "program": "our DFT code", "known_error": "In our tests on over 100 crystals, our DFT code's and VASP's mean charges of an element differed by 0.01 e in the median, and by about 0.3 e at most, in perchlorates, where our DFT code's match a calculation with all the electrons."}, "notes": ["Sites are numbered by element in the order of the structure's list, and are given only where an element's atoms differ by 0.05 e or more.", "A Bader charge is not an oxidation state: in a salt it's usually smaller, and in an alloy it also counts how the atoms share the space.", "Our own script averages the atoms' charges, and gives any maximum of the density on a bond between two like atoms of a non-metal or metalloid to those atoms.", "The values leave out spin–orbit coupling.", "The remaining notes are on the crystal's structure and ground state.", "The gap of a halide in r²SCAN+rVV10 is typically 25 to 35% too narrow, by our tests."], "values": {"mean_charges_e": {"K": 0.89, "Ta": 2.63, "H": 0.37, "Cl": -0.53}, "charges_of_unlike_sites_e": {"Cl1": -0.6, "Cl2": -0.58, "Cl3": -0.56, "Cl4": -0.39}, "mean_basin_volumes_Å3": {"K": 22.6, "Ta": 10.7, "H": 3.8, "Cl": 31.9}}, "structure": {"cell": {"a": 6.2, "b": 6.429, "c": 8.65, "alpha": 116.26, "beta": 93.67, "gamma": 99.36}, "sites": [["K", "1a", 0, 0, 0], ["Ta", "1b", 0, 0, 0.5], ["H", "2i", 0.4515, 0.5225, 0.7937], ["Cl", "2i", 0.0564, 0.7104, 0.2268], ["Cl", "2i", 0.1559, 0.8026, 0.6368], ["Cl", "2i", 0.3524, 0.2306, 0.5306], ["Cl", "2i", 0.5013, 0.7214, 0.9384]], "relaxed_in": "r²SCAN+rVV10", "starting_structure": "a calculated one from the Alexandria database"}, "ground_state": {"method": "r²SCAN+rVV10", "program": "our DFT code", "energy_above_hull_meV_per_atom": 20, "magnetic_order": "none"}, "run_times": {"this_property": ["Our DFT code, r²SCAN+rVV10 single point with Bader charges (12 atoms, 144 k-points): 10 s on 16 vCPUs (Intel Xeon)."]}}